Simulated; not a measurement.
{"formula": "Ni2PtCu", "space_group": "I4/mmm", "property": "plasma frequency and Fermi velocity", "method": {"name": "r²SCAN", "program": "The DFT code and BoltzTraP2 26.3.1", "known_error": "In our tests on 28 metals, its plasma frequencies missed the measured ones by 13% in the median and were mostly too high, most of all in the magnets Fe and FeSn, at 1.7 and 2.6 times the measured."}, "notes": ["BoltzTraP2 interpolated the bands from 380 irreducible k-points. The sums over the Fermi surface are at 300 K, without spin–orbit coupling. The plasma frequency is Drude's, unscreened. All electrons are taken to have one mean free path λ, which isn't calculated. Correlations that make electrons heavier are left out.", "These are the figures of the magnetic order that is given, and can change much with that order.", "The remaining notes are on the crystal's structure and ground state.", "r²SCAN can give a metal moments that are too large, or that the real one lacks, and can choose the wrong order."], "values": {"plasma_frequency_eV": 5.36, "rms_fermi_velocity_1e5_m_per_s": 4.02, "resistivity_times_mean_free_path_1e-16_ohm_m2": 9.2, "lowest_plasma_frequency_eV": 5.09, "highest_plasma_frequency_eV": 5.49, "resistivity_times_mean_free_path_along_best_axis_1e-16_ohm_m2": 8.67, "resistivity_times_mean_free_path_along_worst_axis_1e-16_ohm_m2": 10.5, "spin_polarisation_of_current_percent": 46}, "structure": {"cell": {"a": 3.651, "c": 7.237}, "sites": [["Ni", "4d", 0, 0.5, 0.25], ["Pt", "2a", 0, 0, 0], ["Cu", "2b", 0, 0, 0.5]], "relaxed_in": "r²SCAN", "starting_structure": "a calculated one from the Alexandria database"}, "ground_state": {"method": "r²SCAN", "program": "dft", "energy_above_hull_meV_per_atom": 44, "magnetic_order": "ferromagnetic"}, "notes_on_the_results": {"notes": ["The plasma frequency is 5.49 eV in the ab plane and 5.09 along c, with a root mean square of 5.36.", "The resistivity times λ is 8.67 × 10⁻¹⁶ Ω m² in the ab plane and 10.5 along c, with a harmonic mean of 9.20.", "The mean plasma frequency is 4.58 eV for the majority spin and 2.79 eV for the minority spin, which add in squares. In these sums the two spins have 0.16 and 0.66 states per eV and atom, with root-mean-square velocities of 7.78 and 2.33 × 10⁵ m/s. With one relaxation time, the current's spin polarisation is 46%, in favour of the majority spin."]}, "run_times": {"this_property": ["r²SCAN single point with band energies, 3 runs (4 atoms, 4,800 k-points, spin-polarised): from 13 s (bands at 153 k-points) to 18 s (bands at 380 k-points) on 16 vCPUs (AMD EPYC), summing to 44 s.", "BoltzTraP2, band interpolation and Boltzmann transport, 2 runs (4 atoms, 10 bands): 16 s (153 irreducible k-points) and 21 s (380 irreducible k-points) on 4 vCPUs (AMD EPYC).", "Together these used 14 vCPU-minutes."]}}